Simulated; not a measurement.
{"formula": "RbZn4(BO3)3", "space_group": "P2/c", "property": "point defect", "of": {"defect": "B vacancy", "site": ["B", "2f", 0.5, 0.6538, 0.25]}, "method": {"name": "r²SCAN supercell at one k-point, searched from several starting structures in PBEsol, corrected for its size, and set against HSE06's band edges", "program": "VASP 6.6.1, with our DFT code for the band edges and the permittivity, and pydefect 0.10.1 for the correction"}, "notes": ["At a charge of −1 or above, the vacancy's holes can bond the anions around it in many ways. So further starting structures brought those anions together, or moved one towards the empty site. The most promising new structures, if any, were also relaxed in r²SCAN, and count where it finds them clearly lower. A still lower one isn't ruled out.", "The remaining notes are on the crystal's structure and ground state.", "The gap in r²SCAN is typically 20 to 30% too narrow, by our tests."], "caution": "Some of these results are doubtful; see the notes after them.", "structure": {"cell": {"a": 6.854, "b": 5, "c": 12.696, "beta": 92.46}, "sites": [["Rb", "2e", 0, 0.2289, 0.25], ["Zn", "4g", 0.209, 0.3348, 0.5609], ["Zn", "4g", 0.487, 0.1494, 0.1246], ["B", "2f", 0.5, 0.6538, 0.25], ["B", "4g", 0.1897, 0.1531, 0.9535], ["O", "2f", 0.5, 0.3773, 0.25], ["O", "4g", 0.0436, 0.2525, 0.8914], ["O", "4g", 0.2628, 0.1057, 0.4381], ["O", "4g", 0.2737, 0.2956, 0.0378], ["O", "4g", 0.4065, 0.2087, 0.669]], "relaxed_in": "r²SCAN", "starting_structure": "a measured one from the Crystallography Open Database"}, "values": {"host_band_gap_eV": 4.76, "stable_charges": [2, 1, 0, -1, -2, -3], "further_charges_may_be_stable": true, "transition_levels": [{"charges": "+2/+1", "above_valence_band_eV": 0.68, "below_conduction_band_eV": 4.09}, {"charges": "+1/0", "above_valence_band_eV": 1.79, "below_conduction_band_eV": 2.97}, {"charges": "0/-1", "above_valence_band_eV": 1.84, "below_conduction_band_eV": 2.93}, {"charges": "-1/-2", "above_valence_band_eV": 2.86, "below_conduction_band_eV": 1.91}, {"charges": "-2/-3", "above_valence_band_eV": 2.99, "below_conduction_band_eV": 1.77}], "formation_energy_with_fermi_level_at_valence_band_top_eV": {"+2": 2.45, "+1": 3.13, "0": 4.92, "-1": 6.76, "-2": 9.62, "-3": 12.61}, "formation_energy_with_fermi_level_in_mid_gap_eV": 4.38, "growth_for_these_energies": {"favours_the_defect": "most", "chemical_potentials_from_elements_at_0_K_eV": {"B": -5.01}, "in_equilibrium_with": ["O₂ gas at 1000 K and 1 bar", "solid ZnO from the Materials Project", "solid Zn₄B₆O₁₃ from the Materials Project"]}, "opposite_growth": {"chemical_potentials_from_elements_at_0_K_eV": {"B": -1.76}, "in_equilibrium_with": ["elemental Zn", "solid ZnO from the Materials Project", "solid Zn₄B₆O₁₃ from the Materials Project"], "adds_to_formation_energy_eV": 3.26}, "unpaired_electrons": {"+2": 1, "+1": 0, "0": 1, "-1": 0, "-2": 1, "-3": 0}, "capture_of_a_carrier": {"charge_before": -2, "captures": "hole", "zero_phonon_line_eV": 2.86, "relaxation_energy_eV": 1.87, "mean_phonon_energy_meV": 19, "huang_rhys_factor": 96.5, "classical_barrier_to_nonradiative_capture_eV": 0.13, "emission_peak_if_radiative_eV": 0.99, "emission_width_at_300_K_eV": 0.75}}, "ground_state": {"method": "r²SCAN", "program": "our DFT code", "energy_above_hull_meV_per_atom": 4, "magnetic_order": "none"}, "notes_on_the_results": {"notes": ["Charges from +3 to −3 were calculated, in a supercell of 68 atoms whose images lie 8.5 Å apart. There, at one mean-value k-point, away from Γ, VASP relaxed 41 defect structures with PBEsol, and then, with r²SCAN, the best at each charge that the defect held. A relaxation stops, often at its first step in the second functional, once it is predicted to gain under 4 meV more in the first or 8 meV in the second, and that gain is counted. One that runs out of steps may have up to 50 meV left. The size correction (after Kumagai and Oba) uses a static permittivity of 6.7 to 8.2 by axis. Of two sites it is on the one that is lowest at a charge of −3, by 0.45 eV in PBEsol. Its other charges were started only there, and on another site its levels may differ.", "Aligned by the mean electrostatic potential, HSE06's valence-band top lies 0.91 eV below r²SCAN's, and its conduction-band bottom 0.41 eV above r²SCAN's, whose gap is 3.44 eV with the supercell's settings. Unless it is said below, a deep level stays put while those edges move, so its depth changes by that edge's shift.", "At a charge of −3, one O atom nearby moves 1.2 Å away from the site, and then has 3 Zn at 1.88 to 2.02 Å, while 2 other O atoms move 0.8 to 1.0 Å. At a charge of −2, with one unpaired electron and 91% of the atoms' spin on two O, one O atom nearby moves 1.2 Å away from the site, and then has 3 Zn at 1.87 to 1.97 Å, while one other O atom moves 0.7 Å away from the site. At a charge of −1, one O atom nearby moves 1.0 Å away from the site, and then has 3 Zn at 1.88 to 1.98 Å, while 3 other O atoms move 0.5 to 0.8 Å, and two O have formed a bond of 1.51 Å. At a charge of 0, with one unpaired electron and 80% of the atoms' spin on two O, one O atom nearby moves 1.2 Å, and then has 1 O at 1.37 Å, while one other O atom moves 0.8 Å. At a charge of +1, one O atom nearby moves 1.5 Å, into the empty site, and then has 2 O at 1.46 Å.", "These energies put the crystal 4 meV per atom above its competing phases of other formulas, which is within the functional's error, so it is taken as level with them, which narrows the chemical potentials' range or fixes them.", "At a charge of −2 the defect can capture a hole from the valence-band top, which frees 2.86 eV. The atoms then move, by 6.6 amu^½ Å in mass-weighted distance, and give 1.87 eV to phonons, so the emission peaks at 0.99 eV. Of that relaxation, 0.31 eV is the correction for the cell's size, mostly for the ions' polarisation beyond it. The motion and its forces are only those within the cell. By the forces that set off that motion, the phonons' mean energy is 19 meV, and so the Huang–Rhys factor is 97. That makes the band 0.45 eV wide at half its height in the cold, and 0.75 eV at 300 K. The two states' parabolas cross 0.13 eV up, which is the classical barrier to capture without light. Any error in HSE06's gap passes into these energies. Stiff modes rule the phonons' mean energy, so the Huang–Rhys factor is a lower bound. The hole is taken from its band's edge, though by this method it first traps itself in this crystal, by 0.70 eV, which would lower the zero-phonon line by as much. In our tests in GaN, this method's emission peaks were 0.15 to 0.9 eV too low.", "A separate search, for the crystal's neutral vacancies, which our DFT code relaxed from a learned potential's guesses, found this defect lower, with a formation energy at the valence-band top of 4.21 eV at a charge of 0, though perhaps on another site. So a stable charge or a level may be missing or wrong here.", "With the Fermi level at the valence-band top, the formation energy is 4.27 eV at a charge of +3. By these runs that charge is never stable, and in a larger cell the defect may not keep it.", "O₂ is taken as no richer than at 1000 K and 1 bar, and all else is at 0 K. With the Fermi level less than 0.56 eV below the conduction-band bottom its energy is below zero, so it would form until it had pushed the Fermi level back.", "The size correction reaches 2.0 eV, so the energy at a charge of −3 is less sure. The level (+2/+1) lies inside r²SCAN's own valence band, and would leave the gap if it moved with that edge to HSE06's. By this method, the last hole at a charge of +2 is bound hardly more deeply, if at all, than one that traps itself in the perfect crystal, which gains 0.70 eV with its self-interaction avoided. So it may belong or pass to the host, and that charge may not be stable. The charges 0 and −2 are stable by 0.07 eV at most, which is within this method's error, so they may not all be stable. Its structure at a charge of +2 isn't described here, and may differ by bonds that are broken or made. Only the nearest neighbours are listed, so longer bonds may be left out. HSE06 often makes so wide a gap too narrow, by a few tenths of an eV or, in the widest, by over 2 eV, so levels may lie further from one edge or both than is given, and one just inside the true gap may be missed. The edges' error also passes into the formation energies of charged states, and of those with a shallow or localised carrier."], "on_the_method": {"known_error": "This sort of defect wasn't checked systematically, but donors' levels deeper than 0.1 eV were 0.4 eV from measured ones on average, and anion vacancies' 0.6 eV; formation energies were 0.5 eV off for Schottky and Frenkel pairs, nearly all in halides, and a like calculation of neutral oxygen vacancies was 0.8 eV off."}}, "run_times": {"this_property": ["Our DFT code, r²SCAN single point (34 atoms, 24 k-points): 45 s on 4 vCPUs (Intel Xeon).", "Our DFT code, HSE06 single point with band energies (34 atoms, 18 k-points, bands at 1 k-point): 2.6 min on 16 vCPUs (Intel Xeon).", "Our DFT code, r²SCAN single point with band energies (34 atoms, 50 k-points, bands at 4 k-points): 18 s on 16 vCPUs (Intel Xeon).", "Our DFT code, r²SCAN DFPT Γ-point phonons, permittivity and Born charges with their ground state (34 atoms, 24 k-points, further k-points of its own for the field's response): 3.3 min on 16 vCPUs (Intel Xeon).", "pydefect, finite-size charge corrections, 44 runs: 2 to 3 s each on 4 vCPUs, summing to 98 s.", "Its runs, timed or not, include those on the perfect crystal, and any on an element, but not those behind its hull of competing phases."]}}